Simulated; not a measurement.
{"material": "P6₃/mmc AuSn(10-11) on P4/mmm Sr₂Nb₅O₉(001)", "family": "joints between two conductors", "design": {"substrate": "Sr2Nb5O9", "film": "AuSn", "fit": 1}, "method": "One abrupt interface between two stoichiometric slabs in vacuum, at 0 K, with the film strained to the substrate. Indices are on the axes of each space group's standard setting. Each crystal was relaxed beforehand in r²SCAN+rVV10 in VASP. The learned potential PET-MAD ranked its faces and endings, and with D3 chose the arrangement, and but for magnetic metals and some other magnets set the film's thinning and inner displacements and each slab's far face, which DFT holds as they are. r²SCAN+rVV10 in our DFT code (PAW, 480 eV, dipole correction) relaxed up to 6 Å on each side of the interface, and the same atoms of each slab alone, for up to three pairs of endings. The values are those of the pair with the highest work of separation less the cost of its two cuts, which is the potential's less what the bare slabs gain in DFT. That pair's bare film is then compared, by its shape, with a table, made once beforehand, of the substrates that this library's calculations relaxed for the same cut of its face. Here the most like of them lies clearly above the lowest in a cell that tiles this one, of those with no more paired anions. So the film is also started from that lowest slab, strained to fit, and relaxed and run in the same way as the search's. It ends 0.11 J/m² lower, so the work of separation, the film's bare levels and the contact potential are that film's.", "check_against_measurements": {"summary": "The works were compared with published values for 30 pairs. The 6 pairs of solid elements, whose values rest on estimated surface energies, were 0.27 J/m² off (root mean square), but the 24 of a metal on a carbide, nitride or boride, mostly measured as liquid drops and then raised by 28% (the median by which the solid metals' calculated surface energies exceed their liquids' measured surface tensions), were 1.3 J/m² too high on average, and their differences hardly beat predicting none (1.15 against 1.26 J/m²). The work functions of 41 faces, nearly all of elements, were 0.31 eV off, and 0.11 eV too low on average. Works between other compounds, and the distance, are unchecked. About a fifth of the library was added after this comparison: most of its magnets, ordered alloys and semimetals, every crystal of over 24 atoms, and those with Pr, Nd or a noble gas.", "properties": {"work of separation": {"bar": "missed, with an error in a change of 1.18 J/m², against a bar of 0.45 and 1.44 for predicting no change", "least_change_taken_as_resolved": "1.45 J/m²"}, "contact potential": {"bar": "missed, with an error in a change of 0.41 eV, against a bar of 0.30 and 0.82 for predicting no change", "least_change_taken_as_resolved": "0.45 eV"}}}, "warnings": ["Nothing tests how far the two crystals would react in time, or whether this interface could be grown. Other faces, endings or oxygen contents can give very different values."], "caution": "Some of these results are doubtful; see the notes after them.", "substrate": {"formula": "Sr2Nb5O9", "space_group": "P4/mmm", "lattice_lengths_A": [4.14, 4.14, 12.001], "face": "(001)", "cells_in_the_ending": 1, "outer_planes_before_relaxing": "SrO, NbO₂ at 2.0 Å", "on_the_relaxed_bare_face": "each element's outermost atom lies at a depth of 0.0 Å for O, 0.3 Å for Sr and 1.9 Å for Nb", "bare_work_function_eV": 1.71}, "film": {"formula": "AuSn", "space_group": "P6_3/mmc", "lattice_lengths_A": [4.334, 4.334, 5.586], "face": "(10-11)", "cells_in_the_ending": 1, "outer_planes_before_relaxing": "Au, AuSn at 1.4 Å, Sn at 1.8 Å", "on_the_relaxed_bare_face": "each element's outermost atom lies at a depth of 0.0 Å for Sn and 0.7 Å for Au", "note": "The lattice lengths are the unstrained crystal's, and the bare levels the strained film's.", "bare_work_function_eV": 4.34}, "fit": "3 cells of AuSn(10-11) on 5 of Sr₂Nb₅O₉(001), with [01-1-1] along [120], in 85.7 Å² and 128 atoms; the film is strained by +0.7% and −2.7% in the plane and +1.6% along its normal", "values": {"work_of_separation_J_per_m2": 1.16, "shortest_distance_across_A": 2.42, "contact_potential_eV": 2.63}, "standard_errors": {}, "definitions": {"work_of_separation_J_per_m2": "The energy to part the interface into two relaxed slabs, with the film still strained.", "shortest_distance_across_A": "The shortest distance between an atom of the substrate and one of the film.", "contact_potential_eV": "The film's work function less the substrate's, on the bare faces that join."}, "search": ["the learned potential PET-MAD, with D3's dispersion, relaxed 32 placings of 4 pairs of endings, and has a work of separation of 1.27 J/m² for this one, against its own bare slabs", "Sr₂Nb₅O₉ ends, before relaxing and in one cell of its face, in SrO, NbO₂ at 2.0 Å", "AuSn ends, before relaxing and in one cell of its face, in Au, AuSn at 1.4 Å, Sn at 1.8 Å"], "other_endings": ["with AuSn ending in AuSn, Sn at 0.5 Å, Au at 1.8 Å, the search's own cells rank 0.15 J/m² behind in the same DFT, and that pair was taken no further", "with Sr₂Nb₅O₉ ending in NbO₂, Nb₂O at 2.1 Å and AuSn ending in AuSn, Sn at 0.5 Å, Au at 1.8 Å, the search's own cells rank 0.28 J/m² behind in the same DFT, and that pair was taken no further"], "bonding": "shortest distance across 2.42 Å (Au–O, the film's atom first); contacts within 1.17 times their covalent radii and 0.7 Å of both atoms' shortest: Au–Sr 7.0 per nm² at 3.10–3.75 Å, Sn–Sr 2.3 per nm² at 3.66–3.67 Å", "structure": {"cell_A": [[4.14, 8.28, 0.0], [-8.28, 4.14, 0.0], [0.0, 0.0, 38.4]], "symbols": "O O Nb Nb Nb O Nb O O Sr O Nb O O O Sr O O Nb Nb Nb O Nb O O Sr O Nb O O O Sr O O Nb Nb Nb O Nb O O Sr O Nb O O O Sr O O Nb Nb Nb O Nb O O Sr O Nb O O O Sr O O Nb Nb Nb O Nb O O Sr O Nb O O O Sr Sn Au Sn Au Sn Au Sn Au Sn Au Sn Au Sn Au Sn Au Sn Au Sn Au Sn Au Sn Au Sn Au Sn Au Sn Au Sn Au Sn Au Sn Au Sn Au Sn Au Sn Au Sn Au Sn Au Sn Au", "substrate_atoms": 80, "positions_from_the_learned_potential_A": [[-4.14, 6.21, 7.62], [-2.08, 4.14, 7.62], [-2.06, 6.22, 7.74], [-4.14, 6.21, 9.68], [-2.07, 4.13, 9.68], [-4.14, 4.14, 9.8], [-2.07, 6.21, 11.72], [-4.14, 6.21, 11.87], [-2.07, 4.14, 11.87], [-4.07, 4.06, 13.69], [-1.96, 6.27, 13.78], [-2.01, 6.12, 15.74], [-4.14, 6.11, 15.42], [-2.0, 4.14, 15.6], [-2.49, 6.24, 17.55], [-3.87, 4.13, 17.86], [-4.14, 10.35, 7.62], [-2.08, 8.28, 7.62], [-2.06, 10.36, 7.74], [-4.14, 10.35, 9.68], [-2.07, 8.27, 9.68], [-4.14, 8.28, 9.8], [-2.07, 10.35, 11.72], [-4.14, 10.35, 11.87], [-2.07, 8.28, 11.87], [-4.05, 8.19, 13.71], [-1.93, 10.43, 13.81], [-1.98, 10.24, 15.76], [-4.14, 10.33, 15.36], [-1.95, 8.24, 15.66], [-2.58, 10.18, 17.56], [-4.09, 8.2, 17.9], [0.0, 2.07, 7.62], [-6.22, 4.14, 7.62], [-6.2, 6.22, 7.74], [0.0, 2.07, 9.68], [-6.21, 4.13, 9.68], [-4.14, 12.42, 9.8], [-6.21, 6.21, 11.72], [-0.0, 2.07, 11.87], [-6.21, 4.14, 11.87], [-4.14, 12.37, 13.64], [-6.37, 6.11, 13.77], [-6.12, 6.08, 15.7], [0.03, 1.93, 15.8], [-6.11, 4.1, 15.92], [-6.04, 6.68, 17.48], [-4.12, 12.09, 17.62], [0.0, 6.21, 7.62], [2.06, 4.14, 7.62], [2.08, 6.22, 7.74], [0.0, 6.21, 9.68], [-6.21, 8.27, 9.68], [0.0, 4.14, 9.8], [2.07, 6.21, 11.72], [-0.0, 6.21, 11.87], [2.07, 4.14, 11.87], [0.02, 4.07, 13.65], [1.88, 6.46, 13.79], [2.16, 6.06, 15.69], [0.03, 6.11, 15.98], [2.07, 4.15, 15.37], [2.46, 6.02, 17.56], [0.13, 3.86, 17.61], [-4.14, 2.07, 7.62], [2.06, 8.28, 7.62], [-2.06, 2.08, 7.74], [0.0, 10.35, 9.68], [2.07, 8.27, 9.68], [0.0, 8.28, 9.8], [-2.07, 2.07, 11.72], [-4.14, 2.07, 11.87], [2.07, 8.28, 11.87], [0.02, 8.24, 13.63], [-2.12, 2.02, 13.85], [-2.02, 1.98, 15.84], [0.01, 10.27, 15.94], [2.09, 8.25, 15.99], [-2.0, 2.48, 17.65], [0.17, 8.0, 17.71], [-2.19, 7.25, 30.78], [-3.28, 4.57, 30.45], [-5.47, 6.14, 30.4], [-0.87, 5.39, 29.04], [-3.17, 4.63, 27.61], [-5.56, 6.13, 27.44], [-6.59, 3.49, 27.26], [-3.37, 6.87, 25.84], [-5.7, 6.11, 24.52], [-1.19, 7.6, 24.26], [-2.17, 4.97, 24.08], [-4.51, 4.15, 22.8], [-1.44, 7.65, 21.4], [-2.4, 4.81, 21.09], [-4.59, 6.44, 21.09], [-0.1, 5.71, 20.08], [-3.57, 11.39, 30.78], [-4.66, 8.71, 30.45], [1.43, 6.14, 30.4], [-2.25, 9.53, 29.04], [-4.55, 8.77, 27.61], [1.34, 6.13, 27.44], [0.31, 3.49, 27.26], [-4.75, 11.01, 25.84], [1.19, 6.09, 24.5], [-6.71, 3.47, 24.33], [-3.59, 9.1, 24.07], [-5.93, 8.37, 22.7], [-2.82, 11.69, 21.51], [-3.76, 9.09, 21.06], [2.29, 6.45, 20.75], [-1.46, 10.01, 19.75], [-0.81, 3.11, 30.78], [2.24, 8.71, 30.45], [0.05, 10.28, 30.4], [0.51, 1.25, 29.04], [2.35, 8.77, 27.61], [-0.04, 10.27, 27.44], [-1.07, 7.63, 27.26], [-1.99, 2.73, 25.84], [-0.18, 10.2, 24.52], [0.18, 3.43, 24.26], [-0.83, 0.8, 24.0], [1.05, 8.27, 22.66], [-0.04, 3.29, 21.42], [-1.03, 0.74, 20.7], [-3.32, 2.23, 20.97], [-6.79, 5.63, 19.91]], "relaxed_positions_A": [[-4.14, 6.21, 7.62], [-2.08, 4.14, 7.62], [-2.06, 6.22, 7.74], [-4.14, 6.21, 9.68], [-2.07, 4.13, 9.68], [-4.14, 4.14, 9.8], [-2.07, 6.21, 11.72], [-4.14, 6.21, 11.87], [-2.07, 4.14, 11.87], [-4.1, 4.09, 13.73], [-1.95, 6.25, 13.77], [-2.04, 6.14, 15.75], [-4.13, 6.14, 15.49], [-2.05, 4.13, 15.61], [-2.4, 6.23, 17.6], [-3.87, 4.13, 17.84], [-4.14, 10.35, 7.62], [-2.08, 8.28, 7.62], [-2.06, 10.36, 7.74], [-4.14, 10.35, 9.68], [-2.07, 8.27, 9.68], [-4.14, 8.28, 9.8], [-2.07, 10.35, 11.72], [-4.14, 10.35, 11.87], [-2.07, 8.28, 11.87], [-4.08, 8.21, 13.76], [-1.91, 10.4, 13.8], [-2.03, 10.28, 15.77], [-4.13, 10.33, 15.37], [-1.99, 8.25, 15.68], [-2.58, 10.22, 17.58], [-4.09, 8.21, 17.84], [0.0, 2.07, 7.62], [-6.22, 4.14, 7.62], [-6.2, 6.22, 7.74], [0.0, 2.07, 9.68], [-6.21, 4.13, 9.68], [-4.14, 12.42, 9.8], [-6.21, 6.21, 11.72], [0.0, 2.07, 11.87], [-6.21, 4.14, 11.87], [-4.15, 12.4, 13.7], [-6.29, 6.09, 13.76], [-6.14, 6.11, 15.72], [0.03, 1.96, 15.75], [-6.15, 4.11, 15.9], [-6.06, 6.64, 17.52], [-4.16, 12.13, 17.64], [0.0, 6.21, 7.62], [2.06, 4.14, 7.62], [2.08, 6.22, 7.74], [0.0, 6.21, 9.68], [-6.21, 8.27, 9.68], [0.0, 4.14, 9.8], [2.07, 6.21, 11.72], [0.0, 6.21, 11.87], [2.07, 4.14, 11.87], [0.0, 4.1, 13.71], [1.91, 6.4, 13.77], [2.13, 6.09, 15.71], [0.03, 6.1, 15.94], [2.07, 4.13, 15.41], [2.46, 6.02, 17.56], [0.13, 3.9, 17.57], [-4.14, 2.07, 7.62], [2.06, 8.28, 7.62], [-2.06, 2.08, 7.74], [0.0, 10.35, 9.68], [2.07, 8.27, 9.68], [0.0, 8.28, 9.8], [-2.07, 2.07, 11.72], [-4.14, 2.07, 11.87], [2.07, 8.28, 11.87], [0.01, 8.25, 13.67], [-2.12, 2.01, 13.83], [-2.05, 2.0, 15.84], [0.0, 10.29, 15.95], [2.07, 8.25, 15.94], [-1.95, 2.41, 17.66], [0.08, 8.03, 17.65], [-2.17, 7.24, 30.83], [-3.26, 4.56, 30.5], [-5.45, 6.13, 30.46], [-0.86, 5.38, 29.1], [-3.16, 4.62, 27.67], [-5.54, 6.12, 27.49], [-6.57, 3.47, 27.31], [-3.35, 6.86, 25.9], [-5.68, 6.1, 24.53], [-1.21, 7.6, 24.29], [-2.19, 4.95, 24.13], [-4.54, 4.15, 22.79], [-1.4, 7.7, 21.35], [-2.38, 4.83, 21.21], [-4.58, 6.43, 20.99], [-0.12, 5.73, 20.06], [-3.55, 11.38, 30.83], [-4.64, 8.7, 30.5], [1.45, 6.13, 30.46], [-2.24, 9.52, 29.1], [-4.54, 8.76, 27.67], [1.36, 6.12, 27.49], [0.33, 3.47, 27.31], [-4.73, 11.0, 25.9], [1.21, 6.09, 24.5], [-6.71, 3.45, 24.36], [-3.63, 9.07, 24.11], [-5.95, 8.31, 22.69], [-2.77, 11.66, 21.49], [-3.75, 9.06, 21.13], [2.3, 6.42, 20.73], [-1.44, 10.0, 19.7], [-0.79, 3.1, 30.83], [2.26, 8.7, 30.5], [0.07, 10.27, 30.46], [0.52, 1.24, 29.1], [2.36, 8.76, 27.67], [-0.02, 10.26, 27.49], [-1.05, 7.61, 27.31], [-1.97, 2.72, 25.9], [-0.16, 10.21, 24.53], [0.18, 3.41, 24.28], [-0.86, 0.77, 24.08], [0.99, 8.28, 22.69], [-0.0, 3.32, 21.36], [-1.01, 0.72, 20.97], [-3.32, 2.24, 20.94], [-6.83, 5.59, 19.92]], "largest_force_eV_per_A": 0.031}, "notes_on_the_results": {"warnings": ["Alone, the slab of AuSn has rearranged, moving an atom of Sn by 2.9 Å. Its bare levels are that slab's, and the work is measured against it.", "The joined cell is the search's own, and wasn't started again from the lower bare film, so it may not be the lowest. A lower one would have a higher work, and could have another line-up and dipole.", "The comparison with measurements had each search's own bare slabs and joined cell, so it doesn't test a work that is found this way."]}, "run_times": ["structure search with the learned potential PET-MAD and D3 (128 atoms): 294 s on 16 vCPUs (AMD EPYC).", "r²SCAN+rVV10 relaxation of a slab in our DFT code, 4 runs (48 to 128 atoms): 109 to 532 s each on 16 vCPUs (Intel Xeon).", "r²SCAN+rVV10 single point of a slab in our DFT code, 6 runs (48 to 128 atoms): 81 to 401 s each on 16 vCPUs (Intel Xeon).", "r²SCAN+rVV10 relaxation of a slab in our DFT code, 3 runs (80 to 128 atoms): 242 to 4,475 s each on 16 vCPUs (AMD EPYC, Intel Xeon).", "r²SCAN+rVV10 single point of a slab in our DFT code (80 atoms): 167 s on 16 vCPUs (AMD EPYC).", "r²SCAN+rVV10 relaxation of the film that starts from the table's slab in our DFT code (48 atoms): 106 s on 16 vCPUs (Intel Xeon).", "r²SCAN+rVV10 single point of the film that starts from the table's slab in our DFT code (48 atoms): 77 s on 16 vCPUs (Intel Xeon)."]}